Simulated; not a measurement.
{"formula": "C18H15AlCl3P", "space_group": "P-1", "property": "band gap", "method": {"name": "HSE06, without phonons or spin–orbit coupling, but for the values that name the coupling", "program": "dft", "known_error": "In our tests on crystals of molecules or rare-gas atoms, HSE06's gap was 2 to 4.6 eV narrower than our G₀W₀'s and 3.8 narrower than one measured band gap, though 0.3 above one edge of absorption."}, "notes": ["HSE06's band edges were sought on its k-mesh, at points where the ground state's bands lie at or near their edges, and where its own levels pointed to a narrower gap. So a place that symmetry doesn't fix is usually taken from those bands, and is only rough.", "Coordinates of k are in the reciprocal axes of the conventional cell."], "structure": {"cell": {"a": 9.419, "b": 9.871, "c": 10.136, "alpha": 105.75, "beta": 91.43, "gamma": 97.06}, "sites": [["Al", "2i", 0.1701, 0.1605, 0.3498], ["C", "2i", 0.0452, 0.6983, 0.8504], ["C", "2i", 0.0994, 0.7341, 0.9868], ["C", "2i", 0.133, 0.5983, 0.3059], ["C", "2i", 0.138, 0.6709, 0.7434], ["C", "2i", 0.1921, 0.7332, 0.3847], ["C", "2i", 0.2143, 0.4864, 0.284], ["C", "2i", 0.2373, 0.2582, 0.04], ["C", "2i", 0.2461, 0.7428, 0.0155], ["C", "2i", 0.2624, 0.1179, 0.9856], ["C", "2i", 0.2876, 0.3622, 0.9759], ["C", "2i", 0.2836, 0.678, 0.7731], ["C", "2i", 0.3379, 0.082, 0.868], ["C", "2i", 0.3321, 0.7564, 0.4401], ["C", "2i", 0.3381, 0.7148, 0.909], ["C", "2i", 0.3624, 0.3251, 0.858], ["C", "2i", 0.3555, 0.5103, 0.3398], ["C", "2i", 0.3877, 0.1853, 0.8043], ["C", "2i", 0.4144, 0.6451, 0.4168], ["P", "2i", 0.1423, 0.3056, 0.1944], ["H", "2i", 0.0234, 0.5809, 0.2636], ["H", "2i", 0.0283, 0.7572, 0.0702], ["H", "2i", 0.097, 0.6441, 0.6371], ["H", "2i", 0.1276, 0.8193, 0.4028], ["H", "2i", 0.2241, 0.0367, 0.0348], ["H", "2i", 0.2692, 0.4714, 0.0183], ["H", "2i", 0.2883, 0.7723, 0.1214], ["H", "2i", 0.3544, 0.6569, 0.6894], ["H", "2i", 0.3575, 0.9732, 0.8263], ["H", "2i", 0.3777, 0.8614, 0.5018], ["H", "2i", 0.4009, 0.4056, 0.8082], ["H", "2i", 0.4188, 0.4228, 0.3234], ["H", "2i", 0.4466, 0.157, 0.7125], ["H", "2i", 0.4523, 0.7227, 0.9321], ["H", "2i", 0.4756, 0.3364, 0.5413], ["Cl", "2i", -0.0112, 0.0021, 0.3058], ["Cl", "2i", 0.1778, 0.3078, 0.5475], ["Cl", "2i", 0.3701, 0.0802, 0.3116]], "relaxed_in": "r²SCAN+rVV10", "starting_structure": "a measured one from the Crystallography Open Database"}, "values": {"band_gap_eV": 4.89, "gap_type": "indirect", "valence_top_at": "near k = (−0.28, 0.04, 0.06)", "conduction_bottom_at": "zone-boundary point k = (0, 0.5, −0.5)", "least_direct_gap_eV": 4.94, "least_direct_gap_at": "near k = (−0.26, 0.22, 0.13)", "band_gap_with_spin_orbit_eV": 4.89}, "ground_state": {"method": "r²SCAN+rVV10", "program": "dft", "energy_above_hull_meV_per_atom": 146, "band_gap_eV": 4.13, "magnetic_order": "none"}, "notes_on_the_results": {"notes": ["Spin–orbit coupling doesn't change the gap in r²SCAN on this structure, and so is taken not to change HSE06's."]}, "run_times": {"this_property": ["HSE06 single point with band energies (76 atoms, 8 k-points, bands at 6 k-points): 41 s on 32 vCPUs (AMD EPYC).", "r²SCAN single point, 2 runs (76 atoms): 11 s (12 k-points) and 49 s (48 k-points) on 16 vCPUs (Intel Xeon).", "r²SCAN single point with band energies, 3 runs (76 atoms, 12 k-points): from 31 s (bands at 15 k-points) to 61 s (bands at 83 k-points) on 16 vCPUs (Intel Xeon), summing to 2.2 min.", "r²SCAN+SOC single point with band energies (76 atoms, 12 k-points, with a search for the band edges over many further k-points): 51 s on 16 vCPUs (Intel Xeon).", "Together these used 87 vCPU-minutes.", "Of these, the runs added for a study of the band edges with spin–orbit coupling (methods run: r²SCAN, r²SCAN+SOC) used 65 vCPU-minutes.", "A calculation may also rest on runs that weren't added for it."]}}